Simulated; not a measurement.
{"formula": "RuSe2", "space_group": "Pa-3", "property": "relaxed structure and ground state", "method": {"name": "PBEsol", "program": "dft", "in_general": "The crystal is relaxed with density functional theory in a plane-wave PAW code, using PBEsol, a GGA functional, with spin. DFT starts from a learned potential's guess (PET-MAD or PET-OMat) where that lies near the starting structure, and from the starting structure too where the guess goes far. A few collinear magnetic orders are tried wherever a moment survives, and the relaxation keeps the starting symmetry unless such an order lowers it. All this is at 0 K, for perfectly ordered crystals, without zero-point energy, spin–orbit coupling, a Hubbard U or long-range dispersion forces."}, "structure": {"cell": {"a": 5.917}, "sites": [["Ru", "4a", 0, 0, 0], ["Se", "8c", 0.3787, 0.3787, 0.3787]], "relaxed_in": "PBEsol", "starting_structure": "a measured one from the Crystallography Open Database", "before_relaxation": {"space_group": "Pa-3", "cell": {"a": 5.934}, "sites": [["Ru", "4a", 0, 0, 0], ["Se", "8c", 0.3807, 0.3807, 0.3807]]}}, "values": {"volume_Å3_per_atom": 17.26, "density_g_per_cm3": 8.3, "formation_energy_eV_per_atom": -0.489, "band_gap_eV": 0.16, "least_direct_gap_eV": 0.55, "magnetic_order": "none"}, "measured": ["Measured at an unlisted temperature: a = 5.934 Å (Lutz et al., Acta Crystallographica C, 1990; COD 9014395). The relaxed volume is 0.9% smaller. In the measured cell, the relaxed fractional coordinates put every atom within 0.03 Å of its measured place."], "notes_on_the_results": {"notes": ["Relaxed RuSe₂: space group Pa-3, 12 atoms in the primitive cell, 17.26 Å³ per atom, 8.30 g/cm³", "Neighbours: Ru has 6 Se at 2.46 Å [RuSe₆ octahedron, angles 85 to 95°]. Se has 3 Ru at 2.46 Å and 1 Se at 2.49 Å.", "Formation energy: −0.489 eV per atom, from hcp Ru (space group P6_3/mmc) and trigonal Se (space group P3_121).", "Magnetism: no moments survive from a start with parallel spins.", "Band gap (PBEsol): 0.16 eV, indirect, from a point near k = (0.41, 0, 0) to Γ. The least direct gap is 0.55 eV, at Γ. Here k is in the reciprocal axes of the conventional cell."]}, "run_times": {"this_calculation": ["PBEsol single point, 5 runs (12 atoms): from 3 s (54 k-points, light settings) to 8 s (250 k-points) on 4 vCPUs, summing to 29 s.", "PBEsol relaxation (12 atoms, 5×5×5 k-mesh, 5 steps): 7 s on 4 vCPUs (AMD EPYC).", "PBEsol single point with band energies, 2 runs (12 atoms, 108 k-points): 4 s (bands at 15 k-points) and 12 s (bands at 66 k-points) on 4 vCPUs.", "Together these used 3.5 vCPU-minutes."]}}